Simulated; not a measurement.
{"material": "amorphous SiO₂/largely crystalline HfO₂ with an oxide layer of 50% Ca and 50% Mg", "family": "dipole layers between amorphous silica and largely crystalline hafnia", "design": {"dopant": "Mg", "codopant": "Ca", "share": 50}, "added_cations_1e14_per_cm2": {"Ca": 3.63, "Mg": 3.63}, "method": "Learned potentials made this structure. NEP89 quenched the two films, and PET-MAD relaxed them, and then, with every mass set to 25 u, melted the middle of the stack at 5000 K, held it at 3200 K for 4.5 ps, cooled it to 1400 K in 9 ps and then to 100 K, and relaxed it. r²SCAN at 500 eV (PAW, Γ point, dipole correction) then relaxed it for up to 12 steps, towards 0.12 eV/Å. Atoms tagged 0 stayed where the potentials put them, and those tagged 2 moved as one body. The undoped stacks' and crystalline oxides' values were calculated beforehand in the DFT code, with the same PAW files. A threshold shift is the vacuum step of a blank, which is the same stack with a layer of HfO₂, less this stack's.", "check_against_measurements": "This method missed its check: for six elements, differences between mean shifts were 0.32 V off, where 0.25 was allowed and predicting no change gives 0.44. That supports a large change's direction, and not its size. The other quantities are unchecked. No measured shift was compared for Ca.", "limits": "There is no silicon channel, gate metal or fixed charge, and the layer was put at the interface by hand. The potentials have no explicit long-range electrostatics. PET-MAD's energies favour large dipoles more than r²SCAN's do, so it probably exaggerates differences between layers. The slab's free faces can set its gap. The melt's height is fixed by an assumed volume for each oxide, which the added thickness mostly repeats.", "note": "This is one small glass. Its step scatters from glass to glass by 0.6 to 1.2 V, depending on the layer, so only the mean of many is a prediction. A state's shares are as the DFT code divides it among the atoms, and another division would give other shares.", "zero_of_the_shifts": "The blank only adds HfO₂ to HfO₂, which should shift nothing, yet its vacuum step lies 0.26 ± 0.05 V from that of the stack with no layer, for an unknown cause. So the zero of these shifts is unsure by about that much, and those from the blank were mostly more negative than the measured ones.", "threshold_shift_of_all_cells_V": {"mean": -0.598, "standard_error": 0.076, "cells": 128, "mean_from_the_stack_with_no_layer": -0.333}, "r2SCAN": {"vacuum_step_hafnia_less_silica_eV": -0.306, "slab_gap_eV": 3.871, "highest_filled_state_shares": {"O": 0.95, "Si": 0.0, "Hf": 0.04, "Ca": 0.0, "Mg": 0.0}, "lowest_empty_state_shares": {"O": 0.56, "Si": 0.05, "Hf": 0.06, "Ca": 0.22, "Mg": 0.11}, "threshold_shift_V": -1.555, "largest_force_left_eV_per_angstrom": 0.115, "dopants": {"Ca": {"effective_coordination_number": 3.96, "oxygen_bond_angstrom": 2.293, "share_of_its_oxygens_on_Si": 0.47, "share_of_its_oxygens_on_Hf": 0.6}, "Mg": {"effective_coordination_number": 4.68, "oxygen_bond_angstrom": 2.031, "share_of_its_oxygens_on_Si": 0.29, "share_of_its_oxygens_on_Hf": 0.76}}, "Si_O_Si_bridges": 44, "oxygens_on_one_Si": 8, "O_O_bonds": 0}, "structure_from_the_learned_potentials": {"cell_angstrom": [10.5, 10.5, 28.0], "elements": "O O O O Si O Si O O O O O Si O O Si Si Si O Si Si O O O Si O Si O O Si O O O Si O O O O O Si Si O O Si O O O O O Si Si O O O O O O Si Si O Si O O O Si Si O O Si O O Si O Hf Hf O O O O O O O O O O O O Hf O O Hf Hf O O O Hf Hf O O Hf O Hf Hf O Hf Hf Hf Hf O O Hf O Hf O O O O O O O O O O Hf O O O O Hf Hf Hf Hf O O O O Hf O Hf O O Hf O O O Ca Ca Mg O Mg O Mg Mg Ca O Ca O O O O", "tags": "0100111100100001010001101111000100100000111011001000101111110001101011012121122222111221122212221112111211211122221211112111212221121222222121111111111111111111", "positions_angstrom": [[7.958, 3.794, 7.513], [5.96, 8.373, 9.908], [5.118, 6.359, 5.213], [9.864, 5.05, 5.962], [2.984, 9.547, 9.474], [1.0, 2.802, 9.748], [3.256, 5.008, 10.359], [9.306, 0.08, 12.48], [9.252, 0.925, 7.664], [0.346, 1.408, 5.531], [5.744, 3.08, 12.324], [6.62, 9.999, 7.527], [1.799, 3.466, 8.475], [5.679, 4.941, 7.301], [5.818, 0.955, 5.354], [1.615, 8.175, 13.856], [1.825, 1.175, 6.209], [4.806, 7.622, 10.813], [1.164, 7.209, 6.42], [4.845, 2.131, 5.904], [5.746, 4.946, 5.669], [6.46, 3.499, 9.637], [8.075, 2.332, 11.585], [1.703, 10.051, 6.214], [1.068, 1.297, 10.373], [5.369, 7.528, 12.308], [8.525, 6.12, 11.664], [7.435, 4.881, 11.682], [5.318, 7.782, 7.542], [0.31, 5.913, 6.994], [3.46, 8.271, 5.868], [3.227, 4.177, 11.724], [8.858, 8.914, 8.693], [5.643, 9.071, 8.476], [3.406, 8.472, 10.634], [2.117, 8.838, 8.293], [7.311, 4.863, 5.204], [4.976, 3.59, 5.152], [1.847, 2.175, 7.497], [2.095, 8.552, 6.694], [9.421, 7.526, 9.265], [3.118, 7.99, 14.436], [7.89, 0.306, 10.062], [9.296, 1.217, 6.034], [1.383, 9.701, 13.243], [3.228, 3.993, 9.082], [4.357, 10.012, 8.794], [9.771, 6.56, 8.019], [0.178, 7.759, 10.283], [6.4, 3.652, 7.985], [5.002, 7.804, 5.942], [8.697, 2.614, 5.458], [1.482, 7.169, 12.581], [8.28, 0.032, 5.485], [10.406, 0.326, 9.827], [0.29, 1.106, 14.534], [1.852, 5.823, 10.313], [9.072, 0.007, 8.983], [8.011, 0.68, 11.639], [4.491, 6.077, 10.318], [6.719, 10.214, 5.889], [3.318, 1.574, 5.631], [5.481, 2.404, 7.414], [0.952, 1.456, 11.982], [0.294, 0.447, 13.088], [8.514, 4.124, 6.016], [2.392, 0.417, 10.073], [6.064, 8.851, 5.265], [6.874, 3.388, 11.213], [8.298, 6.845, 10.237], [1.253, 4.799, 7.726], [0.826, 6.614, 11.245], [6.231, 2.546, 21.024], [9.106, 9.529, 18.661], [7.696, 2.544, 22.417], [10.062, 7.782, 19.251], [10.346, 4.207, 15.144], [0.978, 6.047, 21.027], [0.978, 9.551, 21.024], [0.981, 2.55, 21.034], [8.954, 9.56, 20.826], [3.742, 7.8, 22.783], [4.795, 5.93, 17.146], [5.355, 9.624, 17.234], [0.551, 7.867, 15.002], [6.548, 4.292, 22.846], [3.705, 9.561, 20.827], [1.09, 0.827, 17.634], [2.233, 2.36, 16.766], [3.74, 4.298, 22.793], [5.118, 7.795, 21.317], [7.7, 6.044, 22.415], [7.49, 2.956, 17.452], [1.303, 7.799, 22.836], [8.956, 2.548, 20.834], [5.112, 0.797, 21.316], [3.879, 3.637, 13.472], [6.896, 1.076, 15.327], [7.805, 0.61, 18.418], [10.362, 0.8, 21.319], [4.962, 0.887, 19.118], [6.158, 7.632, 17.375], [3.702, 9.629, 18.592], [6.553, 7.795, 22.842], [3.389, 6.082, 18.663], [6.218, 1.085, 17.246], [7.701, 9.548, 22.413], [3.565, 2.639, 18.632], [10.215, 0.816, 19.244], [2.493, 7.905, 18.63], [2.45, 6.047, 22.413], [6.228, 9.546, 21.027], [2.449, 2.548, 22.421], [8.988, 4.299, 22.79], [10.354, 6.04, 17.095], [1.296, 0.797, 22.845], [2.31, 4.34, 18.471], [2.716, 4.527, 14.86], [5.008, 7.765, 19.108], [9.769, 4.277, 19.199], [8.987, 0.796, 22.791], [7.998, 8.294, 17.582], [4.821, 4.298, 19.238], [9.115, 6.09, 18.617], [6.545, 0.797, 22.842], [2.366, 6.217, 16.665], [3.738, 0.8, 22.79], [1.3, 4.301, 22.848], [10.365, 7.8, 21.314], [8.93, 2.452, 18.713], [3.924, 6.329, 15.325], [10.364, 4.296, 21.322], [7.291, 5.857, 17.87], [8.955, 6.05, 20.83], [8.992, 7.801, 22.783], [3.708, 6.045, 20.83], [2.449, 9.552, 22.411], [3.705, 2.552, 20.835], [5.112, 4.293, 21.321], [10.244, 2.385, 17.229], [6.229, 6.043, 21.031], [1.327, 4.307, 16.464], [5.107, 5.051, 14.175], [4.921, 2.64, 17.14], [8.05, 6.857, 13.044], [9.07, 2.352, 15.361], [9.582, 6.238, 14.96], [6.236, 5.944, 12.98], [6.735, 0.176, 12.468], [6.045, 4.313, 17.682], [4.101, 1.771, 13.972], [1.115, 7.88, 17.049], [5.977, 1.506, 13.66], [2.629, 0.578, 14.982], [2.564, 9.997, 16.906], [6.608, 8.809, 13.737], [10.495, 9.64, 17.269], [2.447, 0.882, 19.061], [5.791, 7.464, 15.364], [10.074, 5.664, 11.76]]}, "structure_after_r2SCAN": {"cell_angstrom": [10.5, 10.5, 28.0], "elements": "O O O O Si O Si O O O O O Si O O Si Si Si O Si Si O O O Si O Si O O Si O O O Si O O O O O Si Si O O Si O O O O O Si Si O O O O O O Si Si O Si O O O Si Si O O Si O O Si O Hf Hf O O O O O O O O O O O O Hf O O Hf Hf O O O Hf Hf O O Hf O Hf Hf O Hf Hf Hf Hf O O Hf O Hf O O O O O O O O O O Hf O O O O Hf Hf Hf Hf O O O O Hf O Hf O O Hf O O O Ca Ca Mg O Mg O Mg Mg Ca O Ca O O O O", "tags": "0100111100100001010001101111000100100000111011001000101111110001101011012121122222111221122212221112111211211122221211112111212221121222222121111111111111111111", "positions_angstrom": [[7.958, 3.794, 7.513], [5.935, 8.375, 9.904], [5.118, 6.359, 5.213], [9.864, 5.05, 5.962], [2.975, 9.574, 9.474], [0.979, 2.8, 9.729], [3.175, 5.054, 10.316], [9.13, 0.172, 12.474], [9.252, 0.925, 7.664], [0.346, 1.408, 5.531], [5.544, 3.041, 12.212], [6.62, 9.999, 7.527], [1.799, 3.466, 8.475], [5.679, 4.941, 7.301], [5.818, 0.955, 5.354], [1.374, 8.116, 13.67], [1.825, 1.175, 6.209], [4.766, 7.672, 10.838], [1.164, 7.209, 6.42], [4.845, 2.131, 5.904], [5.746, 4.946, 5.669], [6.422, 3.554, 9.621], [7.938, 2.399, 11.6], [1.703, 10.051, 6.214], [1.044, 1.3, 10.362], [5.308, 7.665, 12.324], [8.353, 6.119, 11.597], [7.24, 4.928, 11.754], [5.318, 7.782, 7.542], [0.31, 5.913, 6.994], [3.46, 8.271, 5.868], [3.058, 4.198, 11.654], [8.858, 8.914, 8.693], [5.643, 9.071, 8.476], [3.365, 8.528, 10.652], [2.117, 8.838, 8.293], [7.311, 4.863, 5.204], [4.976, 3.59, 5.152], [1.847, 2.175, 7.497], [2.095, 8.552, 6.694], [9.343, 7.498, 9.256], [2.878, 8.082, 14.288], [7.882, 0.408, 9.968], [9.296, 1.217, 6.034], [1.144, 9.592, 12.964], [3.228, 4.012, 9.053], [4.357, 10.012, 8.794], [9.771, 6.56, 8.019], [0.053, 7.731, 10.319], [6.4, 3.652, 7.985], [5.002, 7.804, 5.942], [8.697, 2.614, 5.458], [1.385, 6.982, 12.516], [8.28, 0.032, 5.485], [10.418, 0.285, 9.814], [0.242, 0.963, 14.514], [1.73, 5.801, 10.196], [9.082, 0.002, 8.969], [7.882, 0.754, 11.548], [4.388, 6.136, 10.334], [6.719, 10.214, 5.889], [3.318, 1.574, 5.631], [5.481, 2.404, 7.414], [0.852, 1.464, 11.962], [0.169, 0.423, 13.021], [8.514, 4.124, 6.016], [2.391, 0.459, 10.057], [6.064, 8.851, 5.265], [6.73, 3.455, 11.218], [8.168, 6.79, 10.134], [1.253, 4.799, 7.726], [0.68, 6.496, 11.174], [5.964, 2.584, 20.672], [8.856, 9.574, 18.326], [7.429, 2.582, 22.064], [9.825, 7.821, 18.88], [10.13, 4.164, 14.814], [0.711, 6.084, 20.675], [0.712, 9.589, 20.671], [0.714, 2.587, 20.681], [8.687, 9.597, 20.474], [3.475, 7.838, 22.43], [4.526, 5.981, 16.822], [5.043, 9.613, 16.841], [0.278, 7.862, 14.784], [6.281, 4.33, 22.494], [3.438, 9.598, 20.475], [0.853, 0.85, 17.21], [2.051, 2.418, 16.519], [3.474, 4.336, 22.441], [4.851, 7.832, 20.965], [7.434, 6.081, 22.063], [7.289, 2.938, 17.005], [1.036, 7.837, 22.483], [8.69, 2.585, 20.482], [4.845, 0.834, 20.964], [3.708, 3.577, 13.363], [6.671, 0.809, 15.014], [7.541, 0.647, 18.114], [10.095, 0.837, 20.966], [4.715, 0.892, 18.752], [5.915, 7.631, 17.048], [3.428, 9.621, 18.282], [6.287, 7.832, 22.49], [3.127, 6.083, 18.367], [5.963, 1.058, 16.94], [7.434, 9.586, 22.06], [3.312, 2.646, 18.276], [9.975, 0.865, 18.86], [2.236, 7.91, 18.374], [2.184, 6.084, 22.06], [5.961, 9.584, 20.675], [2.182, 2.586, 22.069], [8.721, 4.336, 22.438], [10.097, 5.978, 16.811], [1.03, 0.834, 22.493], [2.042, 4.361, 18.206], [2.472, 4.541, 14.643], [4.767, 7.807, 18.773], [9.476, 4.312, 18.859], [8.721, 0.834, 22.439], [7.736, 8.317, 17.267], [4.576, 4.33, 18.869], [8.835, 6.128, 18.299], [6.278, 0.834, 22.489], [2.076, 6.239, 16.4], [3.472, 0.837, 22.437], [1.033, 4.338, 22.495], [10.099, 7.837, 20.962], [8.695, 2.487, 18.355], [3.599, 6.291, 15.071], [10.098, 4.334, 20.969], [7.029, 5.857, 17.52], [8.688, 6.087, 20.478], [8.726, 7.838, 22.431], [3.441, 6.082, 20.478], [2.183, 9.589, 22.059], [3.439, 2.589, 20.483], [4.846, 4.331, 20.969], [10.051, 2.492, 16.898], [5.962, 6.08, 20.678], [1.042, 4.275, 16.217], [4.908, 5.009, 14.052], [4.711, 2.634, 16.788], [8.008, 6.968, 12.947], [8.886, 2.335, 15.037], [9.366, 6.187, 14.723], [6.134, 6.263, 13.327], [6.566, 0.17, 12.225], [5.808, 4.302, 17.299], [3.887, 1.677, 13.79], [0.837, 7.917, 16.832], [5.732, 1.431, 13.406], [2.722, 0.093, 14.644], [2.256, 9.909, 16.619], [6.768, 9.063, 13.777], [10.184, 9.685, 16.902], [2.188, 0.88, 18.677], [5.737, 7.404, 15.018], [9.895, 5.578, 11.646]]}, "run_times": ["melt and quench of 2 cells with the learned potential PET-MAD, 64 runs (160 atoms): 2,110 to 10,808 s each on 4 vCPUs (AMD EPYC, Intel Xeon).", "r²SCAN relaxation, 128 runs (160 atoms): 82 to 822 s each on 16 vCPUs (AMD EPYC, Intel Xeon).", "HSE06 single point, 4 runs (160 atoms): 378 to 899 s each on 16 vCPUs (AMD EPYC, Intel Xeon)."]}